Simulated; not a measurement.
{"series": "Wet etching by H₂O₂, as an oxidant, with 3 further water molecules: Zn(OH)(H₂O)₂ bound to a chalcogen", "what_changes": "the group that leaves", "about": "These values are gathered from the members' own records, and the series may have further members that aren't given here. A pair of members is compared in the methods that have both. The methods disagree on it if two put it in opposite orders, each by more than any stated margin, and it's otherwise too close to tell if one is within that margin. Signs are counted likewise. A percentage is null where the mean size is within the margin. Agreement between methods doesn't show that they're right.", "quantities": [{"quantity": "the free-energy barrier at 25 °C, in kJ/mol, as the largest rise from the separate reactants, their complex or an intermediate", "methods_and_checks": ["Each cluster is a free molecule, whose name gives the bond that breaks after a dash, or as atoms 1 and 2 of its SMILES, and one step's rate isn't a film's etch rate. The functionals' values are def2-TZVPD single points by PySCF 2.15.1, in SMD water unless another continuum is named, on B3LYP-D4's structures, which a learned potential proposed, and with B3LYP-D4's vibrations. Any CCSD(T) is Psi4 1.11's DLPNO, with MP2's correction to the basis limit and ωB97M-V's solvation. The separate reactants are the cluster alone, and the etchant with its waters, each at 1 mol/L but for water, which is pure. Every method's barrier is along the path whose top is the lowest found by ωB97M-V, though it may start from a minimum beside that path, and every method's highest free energy is on that same path, which needn't be the lowest by the other methods. These calculations missed their check against measurements. ωB97M-V's barriers are 13 kJ/mol (17%) off on average for molecules in water, and order 49 of 53 clearly different pairs rightly, but its differences are about as far off as the measured ones are large. Against films' etch rates it's 27 kJ/mol (30%) off for Si, Ge and their compounds, and 44 (54%) too low for metals' oxides. It orders only 24 of 35 clear pairs of films rightly, and wrongly makes nitride faster than silica in dilute HF, and Ge slower than Si in H₂O₂.", "A metal starts with at most four neighbours here, fewer than it has in many solids, and so may react far more easily than its film. Its levels include its uptake of water, which is taken to be fast, so they aren't like for like with a nonmetal's. It can take up only the case's own few waters, which it shares with any second metal, so it may still have too few.", "In our oxidations by peroxides, ωB97M-V is on average 14 kJ/mol (about 12% of the barrier) above CCSD(T) at 100 highest saddles whose O–O is over 1.7 Å, by up to 49, but on average level with it at 292 shorter ones. So a barrier with a long O–O is probably too high, and its choice between two mechanisms with unlike O–O lengths is unreliable.", "The products' complex is the lowest oxidised form that was found, which may lie further steps beyond the last saddle."], "members": [{"member": "Zn(OH)(H₂O)₂–SH", "note": "Oxidation in several steps.", "ωB97M-V": 126.1, "PBE0-D3(BJ)": 113.2, "r²SCAN-D4": 71.3, "LC-ωPBE-D3(BJ)": 151.9, "ωB97M-V in C-PCM": 133.1}, {"member": "Zn(OH)(H₂O)₂–SeH", "note": "Oxidation in several steps.", "ωB97M-V": 116.9, "PBE0-D3(BJ)": 103.0, "r²SCAN-D4": 63.4, "LC-ωPBE-D3(BJ)": 142.3, "ωB97M-V in C-PCM": 120.9}, {"member": "Zn(OH)(H₂O)₂–TeH", "note": "Oxidation in several steps.", "ωB97M-V": 97.3, "PBE0-D3(BJ)": 85.9, "LC-ωPBE-D3(BJ)": 120.9, "ωB97M-V in C-PCM": 102.4}]}, {"quantity": "the path's highest free energy above the separate reactants at 25 °C, in kJ/mol", "methods_and_checks": ["Each cluster is a free molecule, whose name gives the bond that breaks after a dash, or as atoms 1 and 2 of its SMILES, and one step's rate isn't a film's etch rate. The functionals' values are def2-TZVPD single points by PySCF 2.15.1, in SMD water unless another continuum is named, on B3LYP-D4's structures, which a learned potential proposed, and with B3LYP-D4's vibrations. Any CCSD(T) is Psi4 1.11's DLPNO, with MP2's correction to the basis limit and ωB97M-V's solvation. The separate reactants are the cluster alone, and the etchant with its waters, each at 1 mol/L but for water, which is pure. Every method's barrier is along the path whose top is the lowest found by ωB97M-V, though it may start from a minimum beside that path, and every method's highest free energy is on that same path, which needn't be the lowest by the other methods. These calculations missed their check against measurements. ωB97M-V's barriers are 13 kJ/mol (17%) off on average for molecules in water, and order 49 of 53 clearly different pairs rightly, but its differences are about as far off as the measured ones are large. Against films' etch rates it's 27 kJ/mol (30%) off for Si, Ge and their compounds, and 44 (54%) too low for metals' oxides. It orders only 24 of 35 clear pairs of films rightly, and wrongly makes nitride faster than silica in dilute HF, and Ge slower than Si in H₂O₂.", "A metal starts with at most four neighbours here, fewer than it has in many solids, and so may react far more easily than its film. Its levels include its uptake of water, which is taken to be fast, so they aren't like for like with a nonmetal's. It can take up only the case's own few waters, which it shares with any second metal, so it may still have too few.", "In our oxidations by peroxides, ωB97M-V is on average 14 kJ/mol (about 12% of the barrier) above CCSD(T) at 100 highest saddles whose O–O is over 1.7 Å, by up to 49, but on average level with it at 292 shorter ones. So a barrier with a long O–O is probably too high, and its choice between two mechanisms with unlike O–O lengths is unreliable.", "The products' complex is the lowest oxidised form that was found, which may lie further steps beyond the last saddle."], "members": [{"member": "Zn(OH)(H₂O)₂–SH", "ωB97M-V": 122.3, "PBE0-D3(BJ)": 99.5, "r²SCAN-D4": 53.9, "LC-ωPBE-D3(BJ)": 150.8, "ωB97M-V in C-PCM": 112.8}, {"member": "Zn(OH)(H₂O)₂–SeH", "ωB97M-V": 112.5, "PBE0-D3(BJ)": 88.5, "r²SCAN-D4": 44.2, "LC-ωPBE-D3(BJ)": 139.0, "ωB97M-V in C-PCM": 101.9}, {"member": "Zn(OH)(H₂O)₂–TeH", "ωB97M-V": 94.7, "PBE0-D3(BJ)": 73.2, "LC-ωPBE-D3(BJ)": 118.8, "ωB97M-V in C-PCM": 83.4}]}, {"quantity": "the free energy of the whole reaction with the neutral reagent, between separate molecules with no explicit water at 25 °C, in kJ/mol", "methods_and_checks": ["Each cluster is a free molecule, whose name gives the bond that breaks after a dash, or as atoms 1 and 2 of its SMILES, and one step's rate isn't a film's etch rate. The functionals' values are def2-TZVPD single points by PySCF 2.15.1, in SMD water unless another continuum is named, on B3LYP-D4's structures, which a learned potential proposed, and with B3LYP-D4's vibrations. Any CCSD(T) is Psi4 1.11's DLPNO, with MP2's correction to the basis limit and ωB97M-V's solvation. The separate reactants are the cluster alone, and the etchant with its waters, each at 1 mol/L but for water, which is pure.", "Against eight measured equilibria, ωB97M-V's net reactions are 28 kJ/mol (109%) too favourable for the four in which HF replaces a borate's OH, and 6 (47%) off on average for the rest."], "members": [{"member": "Zn(OH)(H₂O)₂–SH", "ωB97M-V": -152.2, "PBE0-D3(BJ)": -148.4, "r²SCAN-D4": -150.2, "LC-ωPBE-D3(BJ)": -152.7, "CCSD(T)": -158.6, "ωB97M-V in C-PCM": -150.2}, {"member": "Zn(OH)(H₂O)₂–SeH", "ωB97M-V": -152.0, "PBE0-D3(BJ)": -144.6, "r²SCAN-D4": -150.2, "LC-ωPBE-D3(BJ)": -150.1, "CCSD(T)": -161.6, "ωB97M-V in C-PCM": -141.1}, {"member": "Zn(OH)(H₂O)₂–TeH", "ωB97M-V": -185.2, "PBE0-D3(BJ)": -176.0, "r²SCAN-D4": -186.2, "LC-ωPBE-D3(BJ)": -184.0, "CCSD(T)": -203.1, "ωB97M-V in C-PCM": -168.6}], "agreement": {"margin": 4.0, "all methods": {"on_each_member's_sign": {"agree": 3, "disagree": 0}, "on_each_pair's_order": {"agree": 2, "disagree": 0, "too_close_to_tell": 1}}, "PBE0-D3(BJ) against ωB97M-V": {"on_each_member's_sign": {"agree": 3, "disagree": 0}, "on_each_pair's_order": {"agree": 2, "disagree": 0, "too_close_to_tell": 1}, "mean_difference": 6.8, "mean_absolute_difference_as_percent_of_the_mean_size": 4.2, "mean_absolute_difference_in_changes_between_members_as_percent_of_their_mean_size": 16.3}, "r²SCAN-D4 against ωB97M-V": {"on_each_member's_sign": {"agree": 3, "disagree": 0}, "on_each_pair's_order": {"agree": 2, "disagree": 0, "too_close_to_tell": 1}, "mean_difference": 0.933, "mean_absolute_difference_as_percent_of_the_mean_size": 1.0, "mean_absolute_difference_in_changes_between_members_as_percent_of_their_mean_size": 9.0}, "LC-ωPBE-D3(BJ) against ωB97M-V": {"on_each_member's_sign": {"agree": 3, "disagree": 0}, "on_each_pair's_order": {"agree": 2, "disagree": 0, "too_close_to_tell": 1}, "mean_difference": 0.867, "mean_absolute_difference_as_percent_of_the_mean_size": 0.7, "mean_absolute_difference_in_changes_between_members_as_percent_of_their_mean_size": 7.2}, "CCSD(T) against ωB97M-V": {"on_each_member's_sign": {"agree": 3, "disagree": 0}, "on_each_pair's_order": {"agree": 2, "disagree": 0, "too_close_to_tell": 1}, "mean_difference": -11.3, "mean_absolute_difference_as_percent_of_the_mean_size": 6.9, "mean_absolute_difference_in_changes_between_members_as_percent_of_their_mean_size": 34.6}, "ωB97M-V in C-PCM against ωB97M-V": {"on_each_member's_sign": {"agree": 3, "disagree": 0}, "on_each_pair's_order": {"agree": 2, "disagree": 0, "too_close_to_tell": 1}, "mean_difference": 9.83, "mean_absolute_difference_as_percent_of_the_mean_size": 6.0, "mean_absolute_difference_in_changes_between_members_as_percent_of_their_mean_size": 44.0}}}]}